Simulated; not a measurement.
{"film": "W", "face": "W(110)", "precursor": "WOF4", "co_reactants": ["NH3"], "about": "A calculated cycle of thermal atomic layer deposition (ALD), in growth on one face of the film itself, so it says nothing of nucleation on another material. Its values are calculated, and use a measurement only where they say so. The precursor and the process may never have been tried, and volatility wasn't calculated. * marks an adsorbed species, (g) a gas and (s) a solid. Formulas show which atoms are joined, and no multiple bonds.", "caveat": "In rev-vdW-DF2's tests of this slab with Cl, CO and an adatom, a finer k-mesh than the energies' moved an energy of adsorption by up to 0.04 eV (2.1%), a wider cell (where the site was the same) by 0.010 eV (0.5%), and more held layers by 0.02 eV (0.8%), where the percentages are of those energies' mean size.", "series": ["Thermal ALD on W(110) with NH3, in which the metal's precursor changes", "Thermal ALD on W(110) from WOF4, in which the co-reactant changes", "Thermal ALD from WOF4 and NH3, in which the film or its face changes"], "conditions": "WOF4 at 10 Pa for 2 s, then NH3 at 100 Pa for 10 s, each followed by 5 s in vacuum.", "method": {"slab": "The slab was cut from the crystal at rev-vdW-DF2's lattice (a = 3.172 Å), and is 6.7 Å thick, with its lowest 50% of atoms held.", "dft": "Plane-wave PAW DFT in our DFT code. Each adsorbed fragment and each step was calculated alone on a slab about 11 to 14 Å wide. Learned potentials proposed poses and paths, and rev-vdW-DF2 gave the structures and the adsorbates' harmonic vibrations. r²SCAN+rVV10, optB88-vdW and RPBE are single points on those. optB88-vdW is close kin to rev-vdW-DF2, so their agreement shows little. RPBE has no dispersion, and can leave a molecule unbound on those structures, which acts as a false barrier to its landing, so its kinetics means little for bulky precursors.", "network": "The steps were listed by rule: the loss of each ligand, the scissions of small fragments, chosen transfers of H and of ligands, and the ways to volatile products. A step outside that list may be faster. A metal complex or silane that any of our cycles doses is taken only in the pose in which it lands, even where a step makes it on the face. Some have a form that is lower by 0.2 to about 2 eV, so such a step can be far too slow.", "rates": "Harmonic transition-state theory, on the adsorbates' own modes less a saddle's lowest, with those under 50 cm⁻¹ raised to that, and ideal gases with their full entropy. There's no tunnelling, and equivalent paths count once. Diffusion and a molecule's landing in its adsorbed state are assumed to have no barrier. An atom joins or leaves a solid, with no barrier, as a bare adatom. On a flat face a lone one usually lies well above the solid, so the last ligand may leave more easily at a real step or island. A metal atom can also do so with one of the face's O, as at a kink, and in a further run with one halogen. Either can give etching, which may or may not be real. Where DFT's layers of a compound film's own elements, or of Al or Zn, gather into islands, atoms also pass straight between those and the solids, which can speed etching as well as growth, though a step's values are a lone adatom's. Other atoms first have to leave theirs.", "simulation": "Our own mean-field rate equations, with 15 sites a nm² and nothing fitted to measurements, ran from the clean face for up to 100 cycles. Residues can go on building up for thousands, so even a growth that isn't marked as still changing may later fall, or stop. By-products never return, one with a metal, Si or B but no C or H leaves no faster than its vapour pressure in that functional allows (where it isn't also a reactant, and the calculated solids and 100 Pa of O2 can make it up; RPBE's is often many powers of ten above the others', and can give false etching), and the face keeps its structure. In a cycle, residues stay on top and block the face, and a solid that their chemical potentials favour is only noted. The precursor was also run by itself, on the steps that all its cycles on this face share, and once more with its metal's carbides, nitrides, oxides and phosphides free to grow and one atomic layer of the film within reach. Any carbon of its own can also become graphite, with no barrier, in a third such run, and in no other. In those three its own O, and its N except on a nitride, are crowded as its other fragments are. No other solid has a surface of its own, so the model can miss the growth of an oxide that ends a real window. The cycles ended sooner only where they repeated exactly, or were very slow to integrate. Any others are marked as still changing if their deposit varied by over 5% plus 0.005 atoms a nm² in the last 30, unless they swing. A swing's mean can depend on the time steps. Bare foreign adatoms that are under 1e-20 a site name no solid, unless the face also holds islands of them, or bare carbon chains.", "crowding": "A fragment's binding weakens as in DFT's layers of it, or of one with the same two or more atoms other than H, and steeply beyond the densest, which a small cell can make too sharp for a large ligand. Any other, and NH3, is raised by the layer's spreading pressure times its van der Waals footprint, and if it's volatile by at most its binding. Any attraction in DFT's layers is left out, unless single atoms gather into islands. A gas with a calculated vapour pressure counts as volatile above 1e-4 Pa, a sharp switch that can itself start or stop the growth. Only this cycle's own layers lend their curves, so another cycle on this face may crowd the same fragment differently. A molecule that may lie on top of the layer takes almost no room, so one that evaporates slowly can pile up past a layer. A metal complex's saddle is raised as its reactants are, and any other by the mean of its two sides. There are no hydrogen bonds between unlike species, so NH3 and H2O are hindered too much. In 5678 of our rev-vdW-DF2 calculations of a fragment or a saddle in a layer of another, made after this rule was chosen, the mean rise was 0.52 eV, and 0.80 eV by this rule, whose mean error was 0.50 eV (77% of the rises' mean size). 40% of those layers were of O, CO, Cl or F, and 75% on pure metals. A full layer can jam, since a step's products need their whole size in it, which can give a false lack of growth. Growth can be very sensitive to those sizes: making one residue 7% smaller cut one cycle's a hundredfold, and giving fragments that differ only in H their own sizes, in place of one, moved some onsets by over 200 K, in several functionals alike. The model also assumes that H crowds only H, that bare metal atoms crowd only each other, that a co-reactant's own O, N, halogen, Si, B, Al or Zn species crowd only each other (but for O beside a halide or oxide precursor), and that all the rest crowd each other. In DFT's layers those groups do crowd each other. The assumption stands in for a real layer's defects and for reactions on top of it, so the groups' amounts can add up to more than a real face holds. One further run has a single group."}, "checks_against_measurements": ["This model missed our pass mark against published processes (70% of each outcome right, and temperatures within 50 K, better than guessing their median and 75% in order). So did an earlier version, whose cases guided its changes. It ran at its own doses, on flat faces, and is fitted to no case, but wasn't built blind to any. Growth counted, self-limited or not, at any temperature that the paper tried, unless one foreign solid stayed favoured. The figures are rev-vdW-DF2's. Its new cases are too few for a pass. Of 6 processes that grew the metal, it grew it in 3, but all of those are just old cases with one more dose. In 6 that grew an oxide or a nitride, it grew no metal, but nothing else either. For 7 precursors, its temperatures of decomposition were a mean 219 K from the published ones (42% of the absolute temperature; +162 K with its sign), or 120 K (23%; +40 K) if their carbon can become graphite, against 85 K for guessing their median. Many of the published ones are only upper bounds, and one is disputed. On the old cases, which are no test of the changes, it grew the metal in 19 of the 24 that did (RPBE in 4, and rev-vdW-DF2 in 2 if every adsorbate crowds every other), and wrongly in 3 of the 11 that didn't. It was off by 78 K (16%; +58 K) in 18 lowest reported temperatures of growth, against 47 K for guessing, and by 267 K (50%; +255 K) in 8 of decomposition, or 126 K (24%; +37 K) with graphite, against 86 K. Temperatures outside 50 to 650 °C count as those ends, and without graphite 9 of the 15 precursors didn't decompose below 650 °C. Most of the processes that grew the metal burn the ligands of Ru, Rh or Ir, and none confirms the model's growth from a chloride, or of a silicide or an aluminide.", "The model also missed our pass mark on published processes for Co, Cu, Ni, Pt, W and four nitrides, with no silicide or aluminide among them. They were listed beforehand, but the model was then changed after runs on closely related cycles, and a few weren't calculated. In rev-vdW-DF2 it grew the metal in 13 of 15 that did (7 if every adsorbate crowds every other, and 4 in RPBE), though two of those were only a Cu precursor's own decomposition. The count stayed at 13 until more of nitrogen's steps were added, which made it 14, but that came after these results had been seen, so the gain is no test. It grew the metal in just 2 of 12 more that had been set aside as poorer tests. It grew a conducting nitride in 2 of 10 that did, and only from 450 °C. Of 28 that gave an oxide, another nitride or nothing, it wrongly grew the conductor in 11 (4 with that crowding), and nothing in 14. With O₂ or O₃ as the only co-reactant, all 12 processes of Co, Cu, Ni and W really gave oxides, but it gave the metal in 7. It was off by a mean 122 K (23% of the absolute temperature; +89 K with its sign) in 11 lowest reported temperatures of growth, most of all on the nitrides, against 79 K for guessing their median. In 11 temperatures of decomposition, many only bounds and none on Cu or Ni, it was off by 264 K (51%; +264 K), or 135 K (26%; +84 K) with graphite, against 66 K. Those figures count as 650 °C the 2 that didn't grow below that, and the 7 that didn't decompose (1 with graphite).", "Against the tabulated enthalpies of 26 whole reactions of 12 precursors (halides, carbonyls and RuO₄), for each molecule of precursor, the mean absolute error was 1.57 eV (47% of the mean size) in rev-vdW-DF2, 1.59 (47%) in r²SCAN+rVV10, 1.94 (57%) in optB88-vdW and 1.76 (52%) in RPBE. Every one was too far uphill in every method, so the methods' spread doesn't show this error. VASP repeated three of them in all but RPBE, and was a further 0.05 to 0.36 eV uphill (2% to 13% of the error). In rev-vdW-DF2, 93 differences between them of over 0.3 eV (5.1 on average) were 15% off, and 95% had the right sign. So rev-vdW-DF2 missed our pass mark (0.5 eV and 15%). For 3 that burn two precursors' ligands, the mean absolute error was 5.53 eV (8.9% of the mean size) in rev-vdW-DF2, 4.46 (7.1%) in r²SCAN+rVV10, 5.67 (9.1%) in optB88-vdW and 4.88 (7.8%) in RPBE. So rev-vdW-DF2 missed our pass mark (the same).", "Against 15 barriers of small molecules on Ru, Rh, Ir and NiAl, derived from measurements (three are those of functionals that match molecular beams, one of them RPBE), the mean absolute error was 0.41 eV (46% of the mean size) in rev-vdW-DF2, 0.50 (55%) in r²SCAN+rVV10, 0.35 (39%) in optB88-vdW and 0.16 (18%) in RPBE. On average rev-vdW-DF2 put the 7 from the gas 0.56 eV (77%) too low, the 5 splittings on the surface 0.29 eV (31%) too low and the 3 recombinations 0.28 eV (22%) too high. In rev-vdW-DF2, 29 differences between them of over 0.2 eV (0.87 on average) were 58% off, and 86% had the right sign. So rev-vdW-DF2 missed our pass mark (0.2 eV and 25%, with differences under 50% off and 85% right in sign). RPBE met it. Trends between faces are barely tested. No measured case had a halogen, a precursor or a large ligand, or was on Mo or a silicide.", "Against 9 binding energies of H, O and small molecules on Ru, Rh and Ir, derived from measurements, the mean absolute error was 0.33 eV (29% of the mean size) in rev-vdW-DF2, 0.49 (43%) in r²SCAN+rVV10, 0.33 (29%) in optB88-vdW and 0.29 (25%) in RPBE. In rev-vdW-DF2, all of them were too strong. RPBE's error is mostly that of NH₃ and two alkanes, which it binds too weakly or not at all. In rev-vdW-DF2, 7 differences between them of over 0.2 eV (0.61 on average) were 25% off, and 100% had the right sign. So rev-vdW-DF2 missed our pass mark (0.2 eV and 25%, with differences under 50% off and 85% right in sign). Trends between faces are barely tested. No measured case had a halogen, a precursor or a large ligand, or was on Mo or a compound."], "this_network": {"fragments": 38, "steps": {"with a saddle": 59, "with an estimated top": 2, "dropped, since a fragment of theirs falls apart by itself": 1}, "layers": 9}, "how_steps_are_given": "Each functional's list is the reaction energy and the barrier (electronic, in eV), and log10 of the rate constant per second at 200, 300 and 400 °C. All are for the bare face, and count from reactants that lie apart, so crowding changes them. A rate is the constant times each reactant's coverage, and a landing's is for one site at its dose's pressure. The bonds and the prefactor are rev-vdW-DF2's, and the prefactor goes with the electronic barrier at 300 °C. The lists of fastest steps rank only scissions, chosen transfers and desorption, and not additions or most other reverse steps, which may be faster.", "cycle": {"simulation": "rev-vdW-DF2's at 400 °C", "outcome": "no growth of W", "route": "A closed route for one unit of film, which doesn't run at any useful rate. It's pieced together from the commonest steps in any of that simulation's cycles, with a preference for taking up a co-reactant and for ordinary by-products.", "net": {"reaction": "WOF4(g) + 2 NH3(g) → W(s) + N2(g) + H2O(g) + 4 HF(g)", "electronic energy, and free energy at 200, 300 and 400 °C with each gas at 1 bar, in eV": {"rev-vdW-DF2": [3.76, 1.64, 1.24, 0.84], "r²SCAN+rVV10": [4.07, 1.95, 1.55, 1.14], "optB88-vdW": [4.06, 1.94, 1.53, 1.13], "RPBE": [3.69, 1.57, 1.16, 0.76]}, "agreement": "The functionals agree on the sign at 300 °C, where they differ by up to 0.39 eV, or 28% of its mean size.", "by_other_methods": {"about": "Enthalpy at 298 K, partly from measurement. The gases and the solid's free atoms are in each method, in Gaussians, with rev-vdW-DF2's vibrations. The atoms condense by their elements' measured enthalpies of sublimation (CRC Handbook, 2000), and a compound forms from its elements in rev-vdW-DF2. It has no spin–orbit coupling, whose lowering of a heavy atom would put deposition further downhill. No rate or simulation uses it. Against the tabulated enthalpies of 12 reductions of gaseous halides and oxides by H₂, the mean absolute error was 0.46 eV (20% of the mean size) in ωB97M-V, 0.55 (23%) in ωB97M(2) and 0.35 (15%) in CCSD(T). So ωB97M-V missed our pass mark (0.5 eV and 15%). On the 26 reactions by which the slabs' methods were checked, the mean absolute error was 0.72 eV (21% of the mean size) in ωB97M-V, 0.85 (25%) in ωB97M(2) and 0.32 (9.4%) in CCSD(T). On the 3 that burn ligands, the mean absolute error was 1.68 eV (2.7% of the mean size) in ωB97M-V, 1.68 (2.7%) in ωB97M(2) and 0.32 (2.1%) in CCSD(T) (on the 1 that gave a value). No scored case had Rh or Ir.", "enthalpy_at_25_°C_eV": {"CCSD(T)": 2.44, "ωB97M-V": 2.38, "ωB97M(2)": 2.89}}}, "doses": [{"dose": "WOF4", "sum": "WOF4(g) → W(s) + 4 F* + O*", "steps": [{"step": "WOF4(g) → WOF4*", "rev-vdW-DF2": [-2.87, 0.0, 3.7, 3.6, 3.6], "r²SCAN+rVV10": [-3.4, 0.0, 3.7, 3.6, 3.6], "optB88-vdW": [-2.9, 0.0, 3.7, 3.6, 3.6], "RPBE": [-1.44, 0.0, 3.7, 3.6, 3.6]}, {"step": "WOF4* → WOF3* + F*", "rev-vdW-DF2": [-0.76, 0.15, 11.4, 11.7, 11.9], "r²SCAN+rVV10": [-0.8, 0.19, 11.0, 11.4, 11.6], "optB88-vdW": [-0.76, 0.14, 11.5, 11.7, 11.9], "RPBE": [-0.79, 0.07, 12.3, 12.4, 12.5], "bonds_at_the_saddle": "W–F 2.90 Å", "log10_prefactor": 13.0}, {"step": "WOF3* → WOF2* + F*", "rev-vdW-DF2": [0.15, 0.78, 4.7, 6.2, 7.2], "r²SCAN+rVV10": [0.18, 0.82, 4.3, 5.8, 6.9], "optB88-vdW": [0.15, 0.77, 4.8, 6.2, 7.2], "RPBE": [0.14, 0.76, 5.0, 6.4, 7.4], "bonds_at_the_saddle": "W–F 2.53 Å", "log10_prefactor": 13.0}, {"step": "WOF2* → WF2* + O*", "rev-vdW-DF2": [-0.64, 0.33, 9.1, 9.7, 10.2], "r²SCAN+rVV10": [-0.76, 0.27, 9.8, 10.3, 10.6], "optB88-vdW": [-0.6, 0.35, 8.9, 9.5, 10.0], "RPBE": [-0.41, 0.48, 7.5, 8.4, 9.0], "bonds_at_the_saddle": "W–O 2.62 Å", "log10_prefactor": 12.6}, {"step": "WF2* → WF* + F*", "rev-vdW-DF2": [0.23, 0.71, 5.9, 7.2, 8.1], "r²SCAN+rVV10": [0.23, 0.79, 5.0, 6.5, 7.5], "optB88-vdW": [0.23, 0.71, 5.9, 7.2, 8.2], "RPBE": [0.08, 0.51, 8.1, 9.0, 9.7], "bonds_at_the_saddle": "W–F 2.59 Å", "log10_prefactor": 13.5}, {"step": "WF* → W* + F*", "rev-vdW-DF2": [0.62, 0.96, 2.4, 4.1, 5.4], "r²SCAN+rVV10": [0.65, 1.06, 1.3, 3.2, 4.6], "optB88-vdW": [0.61, 0.93, 2.6, 4.4, 5.6], "RPBE": [0.86, 1.13, 0.5, 2.6, 4.1], "bonds_at_the_saddle": "W–F 3.23 Å", "log10_prefactor": 12.5}, {"step": "W* → W(s)", "reaction_energy_eV": {"rev-vdW-DF2": -1.3, "r²SCAN+rVV10": -1.36, "optB88-vdW": -1.22, "RPBE": -1.2}}]}, {"dose": "NH3", "sum": "2 NH3(g) + 4 F* + O* → N2(g) + H2O(g) + 4 HF(g)", "steps": [{"step": "NH3(g) → NH3*", "times": "2", "rev-vdW-DF2": [-1.21, 0.0, 5.3, 5.2, 5.2], "r²SCAN+rVV10": [-1.33, 0.0, 5.3, 5.2, 5.2], "optB88-vdW": [-1.2, 0.0, 5.3, 5.2, 5.2], "RPBE": [-0.76, 0.0, 5.3, 5.2, 5.2]}, {"step": "NH3* + N* → NH2* + NH*", "times": "2", "rev-vdW-DF2": [-0.66, 0.54, 7.7, 8.4, 8.9], "r²SCAN+rVV10": [-0.66, 0.58, 7.2, 8.0, 8.6], "optB88-vdW": [-0.64, 0.56, 7.4, 8.2, 8.7], "RPBE": [-0.48, 0.65, 6.5, 7.4, 8.1], "bonds_at_the_saddle": "N–H 1.23 Å, N–H 1.42 Å", "log10_prefactor": 13.1}, {"step": "NH2* → NH* + H*", "times": "2", "rev-vdW-DF2": [-0.98, 0.58, 9.0, 9.8, 10.3], "r²SCAN+rVV10": [-1.17, 0.51, 9.7, 10.3, 10.8], "optB88-vdW": [-0.92, 0.66, 8.1, 9.0, 9.7], "RPBE": [-0.89, 0.66, 8.2, 9.1, 9.7], "bonds_at_the_saddle": "N–H 1.23 Å", "log10_prefactor": 14.8}, {"step": "NH* → H* + N*", "times": "4", "rev-vdW-DF2": [-0.22, 1.24, 1.7, 3.7, 5.2], "r²SCAN+rVV10": [-0.34, 1.28, 1.3, 3.4, 4.9], "optB88-vdW": [-0.2, 1.29, 1.2, 3.3, 4.8], "RPBE": [-0.24, 1.24, 1.7, 3.7, 5.2], "bonds_at_the_saddle": "N–H 1.36 Å", "log10_prefactor": 14.7}, {"step": "F* + H* → HF*", "times": "4", "rev-vdW-DF2": [1.61, 1.69, -4.2, -1.1, 1.1], "r²SCAN+rVV10": [1.81, 1.89, -6.3, -2.8, -0.4], "optB88-vdW": [1.64, 1.74, -4.6, -1.5, 0.8], "RPBE": [1.44, 1.58, -3.0, -0.1, 2.0], "bonds_at_the_saddle": "F–H 1.15 Å", "log10_prefactor": 13.8}, {"step": "HF* → HF(g)", "times": "4", "rev-vdW-DF2": [0.31, 0.31, 11.0, 11.5, 11.8], "r²SCAN+rVV10": [0.41, 0.41, 9.9, 10.6, 11.1], "optB88-vdW": [0.31, 0.31, 11.0, 11.5, 11.8], "RPBE": [0.04, 0.04, 13.0, 13.1, 13.1], "log10_prefactor": 14.2}, {"step": "2 N* → N2*", "rev-vdW-DF2": [2.17, 2.52, -13.3, -8.6, -5.3], "r²SCAN+rVV10": [2.31, 2.74, -15.6, -10.6, -7.0], "optB88-vdW": [2.24, 2.54, -13.4, -8.8, -5.5], "RPBE": [2.15, 2.49, -12.9, -8.3, -5.1], "bonds_at_the_saddle": "N–N 1.79 Å", "log10_prefactor": 13.5}, {"step": "N2* → N2(g)", "rev-vdW-DF2": [1.7, 1.7, -1.6, 1.5, 3.6], "r²SCAN+rVV10": [2.02, 2.02, -5.1, -1.4, 1.2], "optB88-vdW": [1.55, 1.55, 0.0, 2.8, 4.8], "RPBE": [0.9, 0.9, 6.9, 8.5, 9.7], "log10_prefactor": 16.4}, {"step": "H* + O* → OH*", "times": "2", "rev-vdW-DF2": [1.28, 1.82, -5.5, -2.1, 0.2], "r²SCAN+rVV10": [1.41, 1.96, -6.9, -3.3, -0.8], "optB88-vdW": [1.27, 1.85, -5.8, -2.4, 0.0], "RPBE": [1.29, 1.79, -5.1, -1.8, 0.5], "bonds_at_the_saddle": "O–H 1.16 Å", "log10_prefactor": 13.9}, {"step": "2 OH* → H2O* + O*", "rev-vdW-DF2": [0.03, 0.4, 9.6, 10.2, 10.6], "r²SCAN+rVV10": [0.12, 0.45, 9.1, 9.7, 10.2], "optB88-vdW": [0.03, 0.43, 9.3, 10.0, 10.4], "RPBE": [-0.22, 0.36, 10.1, 10.6, 10.9], "bonds_at_the_saddle": "O–H 1.19 Å, H–O 1.23 Å", "log10_prefactor": 13.7}, {"step": "H2O* → H2O(g)", "rev-vdW-DF2": [0.72, 0.72, 8.2, 9.3, 10.1], "r²SCAN+rVV10": [0.86, 0.86, 6.7, 8.2, 9.1], "optB88-vdW": [0.72, 0.72, 8.2, 9.4, 10.1], "RPBE": [0.33, 0.33, 12.4, 12.8, 13.1], "log10_prefactor": 15.7}]}]}, "competing_reactions": {"fastest_steps_of_each_reactant_and_ligand": {"WOF4*": [{"step": "WOF4* → WOF3* + F*", "values": "as above"}, {"step": "WOF4* → WF4* + O*", "rev-vdW-DF2": [-0.96, 0.14, 11.0, 11.2, 11.4], "r²SCAN+rVV10": [-1.1, 0.08, 11.6, 11.7, 11.8], "optB88-vdW": [-0.94, 0.15, 10.8, 11.1, 11.3], "RPBE": [-0.91, 0.2, 10.4, 10.7, 11.0], "bonds_at_the_saddle": "W–O 2.47 Å", "log10_prefactor": 12.5}, {"step": "WOF4* + H* → WOF3* + HF*", "note": "Its top is the highest of several saddles.", "rev-vdW-DF2": [0.85, -7.9, -4.2, -1.6], "r²SCAN+rVV10": [1.02, 2.15, -9.0, -5.0, -2.3], "optB88-vdW": [0.88, 2.11, -8.6, -4.7, -2.0], "RPBE": [0.65, 2.21, -9.6, -5.6, -2.8], "bonds_at_the_saddle": "W–F 2.18 Å, F–H 1.16 Å", "log10_prefactor": 13.8}, {"step": "WOF4* → WOF4(g)", "rev-vdW-DF2": [2.87, 2.87, -12.5, -7.3, -3.7], "r²SCAN+rVV10": [3.4, 3.4, -18.1, -12.0, -7.7], "optB88-vdW": [2.9, 2.9, -12.8, -7.6, -3.9], "RPBE": [1.44, 1.44, 2.7, 5.2, 7.0], "log10_prefactor": 17.9}], "NH3*": [{"step": "NH3* + N* → NH2* + NH*", "values": "as above"}, {"step": "NH3* → NH2* + H*", "rev-vdW-DF2": [-0.87, 0.86, 4.8, 6.1, 7.0], "r²SCAN+rVV10": [-1.01, 0.85, 4.9, 6.1, 7.0], "optB88-vdW": [-0.84, 0.92, 4.1, 5.5, 6.5], "RPBE": [-0.72, 1.0, 3.3, 4.8, 5.9], "bonds_at_the_saddle": "N–H 1.33 Å", "log10_prefactor": 13.6}, {"step": "NH3* → NH3(g)", "rev-vdW-DF2": [1.21, 1.21, 3.5, 5.5, 6.9], "r²SCAN+rVV10": [1.33, 1.33, 2.2, 4.4, 6.0], "optB88-vdW": [1.2, 1.2, 3.6, 5.6, 7.0], "RPBE": [0.76, 0.76, 8.3, 9.5, 10.3], "log10_prefactor": 16.2}]}, "the_precursor_alone": {"about": "One dose and purge of the precursor on the clean face at 400 °C, in rev-vdW-DF2's simulation.", "gases_given_off_less_taken_up_per_nm2": {"WOF4(g)": -49, "WF6(g)": 26, "WO2F2(g)": 18, "WF5(g)": 0.071}, "left_on_each_nm2": {"O*": 13, "F*": 0.09}, "doubt": "For its gases to leave at 400 °C, the model's crowding has to weaken their binding: WO2F2's by at least 1.2 eV. On a real face they may stay, or react in another way.", "one_of_its_routes": "WOF4(g) → 1/2 WF6(g) + 1/2 WO2F2(g)", "steps": [{"step": "WOF4(g) → WOF4*", "values": "as above"}, {"step": "WOF4* → WF4* + O*", "times": "1/2", "values": "as above"}, {"step": "WOF4* → WOF3* + F*", "times": "1/2", "values": "as above"}, {"step": "WOF3* → WOF2* + F*", "times": "1/2", "values": "as above"}, {"step": "WF4* + F* → WF5*", "times": "1/2", "rev-vdW-DF2": [0.54, 0.82, 2.9, 4.5, 5.5], "r²SCAN+rVV10": [0.55, 0.82, 2.9, 4.5, 5.5], "optB88-vdW": [0.55, 0.83, 2.9, 4.4, 5.5], "RPBE": [0.55, 0.9, 2.1, 3.8, 5.0], "bonds_at_the_saddle": "W–F 2.09 Å", "log10_prefactor": 11.7}, {"step": "WF5* + F* → WF6*", "times": "1/2", "rev-vdW-DF2": [1.99, 1.99, -7.1, -3.3, -0.6], "r²SCAN+rVV10": [2.14, 2.14, -8.7, -4.6, -1.7], "optB88-vdW": [1.86, 1.86, -5.7, -2.1, 0.4], "RPBE": [1.49, 1.49, -2.4, 0.1, 1.9], "bonds_at_the_saddle": "W–F 2.18 Å", "log10_prefactor": 14.2}, {"step": "WF6* → WF6(g)", "times": "1/2", "rev-vdW-DF2": [1.14, 1.14, 3.7, 5.6, 7.0], "r²SCAN+rVV10": [1.62, 1.62, -1.5, 1.4, 3.4], "optB88-vdW": [1.32, 1.32, 1.8, 4.1, 5.7], "RPBE": [0.17, 0.17, 13.0, 13.1, 13.1], "log10_prefactor": 15.7}, {"step": "WOF2* + O* → WO2F2*", "times": "1/2", "rev-vdW-DF2": [0.53, 0.8, 4.1, 5.6, 6.6], "r²SCAN+rVV10": [0.55, 0.81, 4.0, 5.5, 6.5], "optB88-vdW": [0.56, 0.8, 4.1, 5.6, 6.6], "RPBE": [0.66, 0.78, 4.3, 5.8, 6.8], "bonds_at_the_saddle": "W–O 2.71 Å", "log10_prefactor": 12.6}, {"step": "WO2F2* → WO2F2(g)", "times": "1/2", "rev-vdW-DF2": [3.74, 3.74, -21.5, -14.7, -9.9], "r²SCAN+rVV10": [4.34, 4.34, -27.9, -20.0, -14.4], "optB88-vdW": [3.7, 3.7, -21.0, -14.3, -9.6], "RPBE": [2.24, 2.24, -5.5, -1.5, 1.3], "log10_prefactor": 18.2}]}, "by_thermodynamics": {"about": "Each reactant's most favourable overall reaction by itself or with the film, whatever its rate, among the calculated solids and this network's gases, by rev-vdW-DF2's free energy at 300 °C.", "WOF4": "none", "NH3": {"reaction": "2 W(s) + NH3(g) → W2N(s) + 3/2 H2(g)", "electronic energy, and free energy at 200, 300 and 400 °C with each gas at 1 bar, in eV": {"rev-vdW-DF2": [0.04, -0.4, -0.43, -0.46], "r²SCAN+rVV10": [0.22, -0.22, -0.25, -0.29], "optB88-vdW": [-0.04, -0.48, -0.51, -0.54], "RPBE": [0.71, 0.27, 0.24, 0.21]}, "agreement": "The functionals disagree on the sign at 300 °C, where they differ by up to 0.75 eV, or 210% of its mean size."}}, "decomposition_in_the_gas": {"method": "Single points in Gaussian bases in our DFT code, on PBE0-D3(BJ) structures, for the single steps that a search with the learned potential OrbMol-v2 found likeliest. Saddles have transition-state theory's rates, and bonds that break without one a ceiling, from rejoining at every collision. The rates are for 10 Pa of the vapour in 100 Pa of N2, and are forward ones alone, so less is lost where the products rejoin. Surfaces, chains and routes of several steps aren't counted, and can be far faster. Against 5 measured rates of silanes' and aluminium alkyls' eliminations at high pressure, the rates were off by a mean factor of 18.1 in ωB97M-V, 19.8 in PBE0-D3(BJ) and 86.0 in r²SCAN-D4. As free-energy barriers, in ωB97M-V, 8 differences between them of over 0.2 eV (0.68 on average) were 29% off, and 100% had the right sign. So ωB97M-V missed our pass mark (tenfold, with differences under 50% off and 85% right in sign). No transition metal's rate was checked, nor the slowing at low pressure. These rates aren't in the simulation.", "WOF4": {"fastest_at_400_°C": "WOF4 → WOF3 + F", "log10 of a ceiling on the calculated channels' forward rate per second at 200, 300 and 400 °C": {"ωB97M-V": [-39.7, -29.6, -22.5], "PBE0-D3(BJ)": [-39.5, -29.4, -22.4], "r²SCAN-D4": [-42.5, -31.9, -24.5], "ωB97M(2)": [-40.7, -30.4, -23.2], "CCSD(T)": [-40.8, -30.5, -23.3]}}, "NH3": {"fastest_at_400_°C": "NH3 → NH2 + H", "log10 of a ceiling on the calculated channels' forward rate per second at 200, 300 and 400 °C": {"ωB97M-V": [-38.2, -29.6, -23.6], "PBE0-D3(BJ)": [-36.8, -28.6, -22.7], "r²SCAN-D4": [-36.3, -28.1, -22.3], "ωB97M(2)": [-38.4, -29.8, -23.8], "CCSD(T)": [-37.9, -29.4, -23.5]}}}}, "simulated_growth": {"about": "Simulated every 25 °C. Growth is the metal's atoms a nm² in the last cycle, and counts from 0.15. It's unlimited, as in chemical vapour deposition, if it's over 30 or if a dose of the precursor by itself still deposits over a quarter as much after 200 to 1,900 s of it, on the shared steps, which lack any traps or routes that this cycle's add. That deposit may then still be changing, by tenfold or more. What one reactant deposits otherwise is named at about that share, and etching is a net loss of the metal. Such rates assume an endless supply of gas. Self-limited growth needn't be saturated, since the cycle may clear the residues that stop a reactant by itself. A window is where growth is self-limited, the metal's share of the deposit is within 9 at.% of the film's, the precursor doesn't go on depositing with its residues, and no foreign solid is named. One is named only if it's favoured at the end of every dose (in unlimited growth, of the precursor's), among the elements and the incomplete set of compounds, nearly all binary, that were calculated. The face also has to hold over one atom a nm² of each of its foreign elements, even if only in whole ligands, so a solid may be favoured within a window too. Of several, the one that gains most for each of its atoms is named, though another may be more stable. All four functionals put every checked deposition from a halide, a carbonyl or RuO4 too far uphill, by about half of its enthalpy's mean size, so a lack of growth, or etching, may be false even where they agree.", "doubt": "WO2F2 leaves as fast as its vapour pressure in the model allows at 200 to 250 °C in r²SCAN+rVV10; 175 to 200 °C in optB88-vdW. That rate is an upper bound, and the pressure can be several powers of ten off, so any etching, onset or end of growth there is unsure. Up to 400 °C the film is etched as WO2F2 in only some functionals (400 °C in RPBE), so that may be their error. Near or below the simulated amounts of NH*, N* and O*, DFT's layers rebuild the face or react, so their saturation is unsure, and a real face may go on reacting.", "rev-vdW-DF2": {"outcomes": {"50 °C": "no growth of W", "75 to 325 °C": "no growth of W, with solid W2N favoured", "350 to 625 °C": "no growth of W", "650 °C": "etching"}, "°C": [100, 150, 200, 250, 300, 350, 400], "W in a cycle": [0, 0.011, 0, 0, 0, 0.0057, 0.0092], "W from the precursor alone": [0, 0.013, 0.026, 0, 0, 0, 0], "still_changing_in_the_last_cycle": "175 °C", "at_400_°C_where_the_cycles_give_no_growth": {"left_on_each_nm2": {"O*": 13, "N*": 8.2}}}, "r²SCAN+rVV10": {"outcomes": {"50 to 100 °C": "no growth of W", "125 to 350 °C": "no growth of W, with solid W2N favoured", "375 to 650 °C": "no growth of W"}, "°C": [100, 150, 200, 250, 300, 350, 400], "W in a cycle": [0, 0, 0, 0, 0, 0, 0], "W from the precursor alone": [0, 0, 0.024, 0.0093, 0, 0, 0], "at_400_°C_where_the_cycles_give_no_growth": {"left_on_each_nm2": {"O*": 14, "N*": 9.7}, "most_limiting_step": "WF5* + F* → WF6*, in the dose and purge of WOF4. Its barrier on the bare face is 2.14 eV. Made ten times faster both ways, it raises the growth a few cycles later from 1.2e-05 to 6.7e-05, the most of 24 tried that pile up no residue. Over the last 20 of 200 more cycles the mean growth is 0.00011 with that haste, and 1.2e-05 without."}}, "optB88-vdW": {"outcomes": {"50 to 75 °C": "no growth of W", "100 to 325 °C": "no growth of W, with solid W2N favoured", "350 to 600 °C": "no growth of W", "625 to 650 °C": "etching"}, "°C": [100, 150, 200, 250, 300, 350, 400], "W in a cycle": [0, 0.01, 0, 0, 0, 0, 0.01], "W from the precursor alone": [0, 0.0091, 0.025, 0, 0, 0, 0], "still_changing_in_the_last_cycle": "175 °C", "at_400_°C_where_the_cycles_give_no_growth": {"left_on_each_nm2": {"O*": 13, "N*": 8.2}}}, "RPBE": {"outcomes": {"50 to 375 °C": "no growth of W", "400 to 650 °C": "etching"}, "°C": [100, 150, 200, 250, 300, 350, 400], "W in a cycle": [0, 0.0066, 0, 0, 0, -0.021, -0.22], "W from the precursor alone": [0, 0.025, 0.019, 0, 0, -0.017, -0.23], "at_375_°C_where_the_cycles_give_no_growth": {"left_on_each_nm2": {"O*": 9.6, "N*": 7.7}}}, "rev-vdW-DF2, if every adsorbate crowds every other": {"50 to 150 °C": "no growth of W", "175 to 350 °C": "no growth of W, with solid W2N favoured", "375 to 625 °C": "no growth of W", "650 °C": "etching"}, "rev-vdW-DF2, if a metal atom can join or leave the film with one halogen, as at a kink": {"50 °C": "no growth of W", "75 to 325 °C": "no growth of W, with solid W2N favoured", "350 to 575 °C": "no growth of W", "600 to 650 °C": "etching"}}, "one_simulated_cycle": {"about": "Cycle 21 of rev-vdW-DF2's simulation at 400 °C, on each nm². Only the largest amounts are given.", "doses": [{"dose": "WOF4", "gases_given_off_less_taken_up": {"WOF4(g)": -29, "WO2F2(g)": 14, "WF6(g)": 14, "N2(g)": 0.15, "WF5(g)": 0.034}, "left_after_its_purge": {"O*": 13, "N*": 7.9, "F*": 0.092}}, {"dose": "NH3", "gases_given_off_less_taken_up": {"H2(g)": 56, "NH3(g)": -38, "N2(g)": 19, "HF(g)": 0.092}, "left_after_its_purge": {"O*": 13, "N*": 8.2}}]}, "simulated_window_up_to_400_°C": {"rev-vdW-DF2": "none", "r²SCAN+rVV10": "none", "optB88-vdW": "none", "RPBE": "none", "agreement": "No functional has one.", "rev-vdW-DF2, if every adsorbate crowds every other": "none", "rev-vdW-DF2, if a metal atom can join or leave the film with one halogen, as at a kink": "none"}}